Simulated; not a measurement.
{"formula": "Ir5In2B4", "space_group": "Cm", "property": "electric field gradients and quadrupole couplings", "method": {"name": "r²SCAN", "program": "dft", "known_error": "These runs use's own PAW data, which differ from the ground state's."}, "notes": ["The gradients are for atoms at rest. Vzz is the tensor's principal value of largest size. A coupling is the size of eQVzz/h, for the isotope's tabulated quadrupole moment Q (Stone, IAEA, INDC(NDS)-0833, 2021). A site's number counts its element's sites in the structure's order.", "Spin–orbit coupling is left out, which can move the gradients at and beside Ir and In. In our tests it moved some heavy elements' by next to nothing, and Bi's in Bi₂Se₃ by over half."], "caution": "Some of these results are doubtful; see the notes after them.", "values": {"sites": {"Ir1": {"Vzz_1e21_V_per_m2": 25.7, "asymmetry": 0.83, "Vzz_axis": "along a", "isotope": "191Ir", "quadrupole_coupling_size_MHz": 507, "highest_NQR_line_MHz": 281}, "Ir2": {"Vzz_1e21_V_per_m2": 14.4, "asymmetry": 0.89, "Vzz_axis": "at 45° to its shortest bond (to B)", "isotope": "191Ir", "quadrupole_coupling_size_MHz": 285, "highest_NQR_line_MHz": 160}, "Ir3": {"Vzz_1e21_V_per_m2": 7.95, "asymmetry": 0.88, "Vzz_axis": "at 88° to its shortest bond (to B)", "isotope": "191Ir", "quadrupole_coupling_size_MHz": 157, "highest_NQR_line_MHz": 88.1}, "In1": {"Vzz_1e21_V_per_m2": 2.08, "asymmetry": 0.59, "isotope": "115In", "quadrupole_coupling_size_MHz": 38.8, "highest_NQR_line_MHz": 6.28}, "In2": {"Vzz_1e21_V_per_m2": 8.62, "asymmetry": 0.87, "isotope": "115In", "quadrupole_coupling_size_MHz": 161, "highest_NQR_line_MHz": 25.1}, "B1": {"Vzz_1e21_V_per_m2": 1.23, "asymmetry": 0.84, "isotope": "11B", "quadrupole_coupling_size_MHz": 1.21, "highest_NQR_line_MHz": 0.672}, "B2": {"Vzz_1e21_V_per_m2": 1.14, "asymmetry": 0.77, "isotope": "11B", "quadrupole_coupling_size_MHz": 1.12, "highest_NQR_line_MHz": 0.611}}}, "structure": {"cell": {"a": 5.492, "b": 9.516, "c": 6.191, "beta": 114.51}, "sites": [["Ir", "2a", 0, 0, 0], ["Ir", "4b", 0.0905, 0.2603, 0.4911], ["Ir", "4b", 0.3437, 0.2185, 0.985], ["In", "2a", 0.4452, 0, 0.7207], ["In", "2a", 0.7027, 0, 0.2639], ["B", "4b", 0.2025, 0.1548, 0.2544], ["B", "4b", 0.4483, 0.3476, 0.7312]], "relaxed_in": "r²SCAN", "starting_structure": "a calculated one from the Alexandria database"}, "ground_state": {"method": "r²SCAN", "program": "dft", "energy_above_hull_meV_per_atom": 70, "magnetic_order": "none"}, "notes_on_the_results": {"notes": ["By Löwdin's projections in the DFT code, Ir1's d orbitals hold 7.86 electrons, and dxy + dx²−y² − (dxz + dyz)/2 − dz² is −0.24, with z along the axis of Vzz; Ir2's d orbitals hold 7.86 electrons, and dxy + dx²−y² − (dxz + dyz)/2 − dz² is −0.32, with z along the axis of Vzz; Ir3's d orbitals hold 7.92 electrons, and dxy + dx²−y² − (dxz + dyz)/2 − dz² is −0.33, with z along the axis of Vzz. These counts move charge from anions to cations, so they compare only between sites with like neighbours, and to about 0.03 electron. A positive imbalance makes Vzz more positive, but uneven p orbitals, which aren't counted, often outweigh it.", "The gradient at Ir1, Ir2 and Ir3 is less sure than the known error says.", "At In1, In2, B1 and B2, a coarser mesh of k-points may change the gradient by up to a quarter, or by 0.04 × 10²¹ V/m² where it is small.", "Where the asymmetry is near 1, Vzz's sign and axis say little."]}, "run_times": {"this_property": ["r²SCAN single point with electric field gradients (11 atoms, 1,323 k-points): 4.0 min on 4 vCPUs (Intel Xeon).", "r²SCAN single point with electric field gradients on a coarser k-mesh as a check (11 atoms, 648 k-points): 65 s on 4 vCPUs (Intel Xeon).", "r²SCAN single point (11 atoms, 648 k-points): 24 s on 16 vCPUs (AMD EPYC).", "Together these used 27 vCPU-minutes."]}}